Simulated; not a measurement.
{"formula": "KSr2PuBr8", "space_group": "P2/m", "property": "magnetic ground state among collinear orders", "method": {"name": "r²SCAN+rVV10", "program": "dft", "known_error": "On compounds of Ce, Yb and the actinides in our tests, it told rightly whether a magnet has a net moment or is an antiferromagnet in 29 of 41, and gave moments to 30 of 43 that have no magnetic order."}, "notes": ["The moments are spins alone, and a site's is that within a sphere whose radius is about 0.4 of its atom's shortest bond.", "The values with spin–orbit coupling rest on a further run, with no atom moved and the spins started along c. All the others leave it out. A small change in an actinide's spin doesn't show that the coupling matters little.", "A partly filled 5f shell has several states in r²SCAN, and a calculation can end in one that is up to 0.1 eV per atom above the lowest, with another gap and another ranking of the magnetic orders.", "The moments on plutonium are the spins alone, without the orbital moment, which opposes the spin and is usually as large or larger. The real moments on plutonium, and their order, may be quite different, or they may vanish. With five 5f electrons plutonium's real moment is about 1 μB at most, and with six it is zero, so a larger spin here doesn't mean a larger real moment.", "r²SCAN puts the filled 5f levels of plutonium too high and the empty ones too low, so the real gap may be much wider than r²SCAN's, as it was by 1.5 to 2 eV in our tests of three dioxides.", "With spin–orbit coupling a gap in r²SCAN+rVV10 is usually too narrow, so it needn't be nearer the real one than the gap without."], "caution": "Some of these results are doubtful; see the notes after them.", "values": {"magnetic_order": "ferromagnetic", "kind_of_order_is_decided_in_this_method": false, "net_moment_μB_per_formula_unit": 5.0, "magnetisation_T": 0.13, "site_moments_μB": {"Pu": 4.8}, "with_spin_orbit": {"sizes_of_spin_moments_μB": {"Pu": 4.65}, "net_spin_moment_μB_per_formula_unit": 4.86}, "without_it_on_the_same_k_points": {"sizes_of_spin_moments_μB": {"Pu": 4.8}, "net_spin_moment_μB_per_formula_unit": 5.0}, "list_of_orders": [{"order": "spins opposed in all of the Pu–Pu pairs at 6.78 Å, none at 7.02 Å and all at 9.32 Å", "energy_meV_per_magnetic_atom": -0.1}, {"order": "spins opposed in all of the Pu–Pu pairs at 6.78 Å, none at 7.02 Å and none at 9.32 Å", "energy_meV_per_magnetic_atom": 0.0}, {"order": "spins opposed in none of the Pu–Pu pairs at 6.78 Å, none at 7.02 Å and all at 9.32 Å", "energy_meV_per_magnetic_atom": 0.0}, {"order": "parallel spins", "energy_meV_per_magnetic_atom": 0}]}, "structure": {"cell": {"a": 6.782, "b": 9.324, "c": 7.016, "beta": 90.1}, "sites": [["K", "1a", 0, 0, 0], ["Sr", "2l", 0.5, 0.2457, 0.5], ["Pu", "1b", 0, 0.5, 0], ["Br", "2m", 0.2542, 0, 0.3687], ["Br", "2n", 0.2453, 0.5, 0.3426], ["Br", "4o", 0.2464, 0.2757, 0.8557]], "relaxed_in": "r²SCAN+rVV10", "starting_structure": "a calculated one from the Alexandria database"}, "ground_state": {"method": "r²SCAN+rVV10", "program": "dft", "energy_above_hull_meV_per_atom": 74}, "notes_on_the_results": {"notes": ["By their coarse meshes of k-points, the list's energies can be several meV off.", "The lowest orders that were compared lie within 1 meV per magnetic atom of each other, so in this method the crystal would order only below about 10 K, if at all, unless other pairs of spins couple more strongly.", "The magnetic order is undecided, since the lowest states are too close to rank with confidence. One of them has opposed spins and no net moment, and the values are for another.", "No state is clearly lower than this one, of those found from eight collinear starts. The list's distances and energies, per Pu, are from rougher runs with fewer k-points, on the structure relaxed from parallel spins. With the full k-points, and relaxed only where that promised a gain, the best other state lies 0.1 meV per Pu lower. That is so slight that parallel spins are shown by convention. The list leaves out further states, from +0.1 up."]}}